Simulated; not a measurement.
{"formula": "CaPt4Zn8", "space_group": "I4/mmm", "property": "orbital make-up of the electronic states", "method": {"name": "r²SCAN, with Löwdin's projections of the states", "program": "our DFT code", "known_error": "In our tests on 61 crystals, our DFT code and VASP agreed within 0.05 eV on a centre and 1 point on a share nine times in ten, but another choice of orbitals often changes a share by 10 to 60% of itself, and typically moves a centre by 0.1 eV, or by 0.3 for an early metal's d and 0.7 for a metal's p."}, "notes": ["Our DFT code projects the states on free atoms' orbitals, made orthogonal by Löwdin's method, and our own script averages over energy, so counts and shares are approximate.", "A shell's centre is the mean energy of the middle 80% of its filled states, over all its element's atoms, and its marks are the means around their 10% and 90% points. Its count includes its share of the bonds, so a formally empty shell has one too.", "In our tests against measurement (in arXiv:1505.05245 and arXiv:2007.11150), r²SCAN put the d states of Zn and Cd 1.6 to 3.2 eV too high.", "Energies are from the Fermi level, and states are counted down to −12 eV, or −17 for Zn 3d. A shell may have gaps between its marks, so its centre is a mean and needn't be a level. Weight in a distant band can pull a mark far out, and the centre too.", "Densities of states are of both spins, and are converged to about 5%, except beside narrow peaks and in dips. Those at the Fermi level are averaged over about 0.1 eV, so beside a steep edge they take in its tail.", "The empty d shell of Ca is projected on for the shares, and not for the counts.", "The d shell of Ca is wide enough to take in part of the neighbours' states, so its weight at the Fermi level can be too high.", "These states are calculated without spin–orbit coupling, which would split Pt 5d."], "caution": "Some of these results are doubtful; see the notes after them.", "values": {"filled_shells": {"Pt 5d": {"electrons_per_atom": 9.3, "centre_eV": -3.73, "lower_mark_eV": -6.2, "upper_mark_eV": -1.9}, "Zn 3d": {"electrons_per_atom": 10.0, "centre_eV": -7.59, "lower_mark_eV": -8.1, "upper_mark_eV": -6.9}}, "states_at_the_fermi_level_per_eV_per_atom": 0.33, "mean_states_per_eV_per_atom_in_ranges_from_the_fermi_level": {"−1.5 to 0 eV": 0.3, "−0.3 to 0 eV": 0.35, "0 to 0.3 eV": 0.33, "0 to 1.5 eV": 0.35}, "shares_at_the_fermi_level_percent": {"Pt 5d": 18, "Ca 3d": 12, "Zn 3d": 2, "the rest": 69}, "states_at_the_fermi_level_per_eV_per_atom_of_its_element": {"Ca 3d": 0.51, "Pt 5d": 0.19, "Zn 3d": 0.009}}, "structure": {"cell": {"a": 8.692, "c": 5.477}, "sites": [["Ca", "2a", 0, 0, 0], ["Pt", "8f", 0.25, 0.25, 0.25], ["Zn", "8i", 0.3436, 0, 0], ["Zn", "8j", 0.2769, 0.5, 0]], "relaxed_in": "r²SCAN", "starting_structure": "a calculated one from the Alexandria database"}, "ground_state": {"method": "r²SCAN", "program": "our DFT code", "energy_above_hull_meV_per_atom": 37, "magnetic_order": "none"}, "notes_on_the_results": {"notes": ["Within 1.5 eV of the Fermi level the density of states, per eV and atom and averaged over about 0.1 eV, is highest (0.40) at +1.10 eV. Within 1.5 eV of the Fermi level it is lowest (0.25) at −0.85 eV.", "The rest of the states lies in shells that aren't named, such as most elements' outer s, or in no orbital, as between the atoms. At the Fermi level it is so large that the named shells are a poor description. Most metals' empty p shells aren't projected on, so their neighbours' counts and shares take in part of that weight."]}, "run_times": {"this_property": ["Our DFT code, r²SCAN single point with density of states, 2 runs (13 atoms, 8×8×8 k-mesh, 14×14×14 k-mesh for the density of states): 32 s each on 16 vCPUs (AMD EPYC).", "Of these, the runs added for the analysis of the shells (methods run: r²SCAN) used 8.5 vCPU-minutes.", "Of these, the runs added for the analysis of the Fermi level (methods run: r²SCAN) used 8.5 vCPU-minutes.", "A calculation may also rest on runs that weren't added for it."]}}